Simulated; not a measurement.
{"formula": "BaNiO3", "space_group": "P6_3/mmc", "property": "relaxed structure and formation energy", "method": {"name": "r²SCAN", "program": "dft", "known_error": "On oxides and halides in our tests, it missed measured formation enthalpies by 0.07 eV per atom and volumes by 1% on average. Its competing phases and elements may have used any of our builds. Put on one zero, their energies agreed within 0.13 meV per atom in nine of ten, but about one magnetic run in fifty ended in another state."}, "notes": ["A learned potential took the relaxation's first steps, and DFT finished it. No distortion of lower symmetry was looked for, except any that an order of spins or orbitals brings, so the crystal may be unstable against one.", "The hull is built from a list of measured and predicted phases of these elements, in the same method. Most of those were relaxed by a learned potential and then loosely by DFT, which in a few left the potential's cell as it was.", "In our tests the cohesive energies of 22 transition metals missed by 0.4 eV per atom on average, and a compound carries its elements' errors in proportion.", "The formation energy is relative to bcc Ba, ferromagnetic fcc Ni and O₂ molecules.", "The gap in r²SCAN is typically 20 to 30% too narrow, by our tests."], "structure": {"cell": {"a": 5.65, "c": 4.779}, "sites": [["Ba", "2c", "1/3", "2/3", 0.25], ["Ni", "2a", 0, 0, 0], ["O", "6h", 0.8533, 0.7066, 0.25]], "relaxed_in": "r²SCAN", "before_relaxation": {"source": "a calculated one from the Materials Project", "space_group": "P6_3mc", "cell": {"a": 5.678, "c": 4.783}, "sites": [["Ba", "2b", "1/3", "2/3", 0], ["Ni", "2a", 0, 0, 0.2392], ["O", "6c", 0.1465, 0.8535, 0.489]]}}, "values": {"formation_energy_eV_per_atom": -1.958, "energy_above_hull_meV_per_atom": 0, "cohesive_energy_eV_per_atom": 5.0, "band_gap_eV": 1.66, "gap_is_direct": false, "least_direct_gap_eV": 1.73, "density_g_per_cm3": 6.13, "volume_Å3_per_atom": 13.21, "magnetic_order": "none", "dimensions_of_bonding": 3, "is_polar": false, "nearest_neighbours_Å": {"Ni–O": 1.87, "Ba–O": 2.83}, "neighbours": {"Ba": "12 O (6 at 2.83 and 6 at 3.01 Å) [BaO₁₂ anticuboctahedron]", "Ni": "6 O at 1.87 Å [NiO₆ octahedron, angles 83 to 97°]", "O": "2 Ni at 1.87 Å (80° apart) and 4 Ba (2 at 2.83 and 2 at 3.01 Å)"}, "shortest_distances_of_other_pairs_Å": {"Ni–Ni": 2.39, "Ba–Ni": 3.47}, "lowest_mixture_of_other_formulas": [{"formula": "Ba6Ni5O15", "space_group": "R32", "share_of_atoms": 0.821, "formation_energy_eV_per_atom": -2.025, "structure_is_from": "the Materials Project"}, {"formula": "BaNi4O8", "space_group": "R-3m", "share_of_atoms": 0.137, "formation_energy_eV_per_atom": -1.374, "structure_is_from": "the Materials Project"}, {"formula": "O2", "space_group": "C2/m", "share_of_atoms": 0.042, "formation_energy_eV_per_atom": -0.028, "structure_is_from": "the Materials Project"}], "energy_above_that_mixture_meV_per_atom": -106}, "measured": ["Measured at an unlisted temperature: a = 5.629 Å and c = 4.811 Å (Takeda et al., Acta Crystallographica B 32, 2464, 1976; COD 2106603). The relaxed volume is 0.1% larger. In the measured cell, the relaxed fractional coordinates put every atom within 0.01 Å of its measured place.", "Measurements find no magnetic order, down to 1.8 K, by magnetisation measurements, on crystals annealed in oxygen (Jin et al., arXiv:2306.05488, 2023).", "Measured: volume 13.20 Å³/atom (diffraction)."], "notes_on_the_results": {"notes": ["The crystal's relaxation began in space group P6_3mc with 10 atoms in the primitive cell, and ended within 0.03 Å of the higher symmetry of space group P6_3/mmc.", "Through its 12 O, Ba shares faces with 8 Ba and 6 Ni, and corners with 6 Ba and 6 Ni. Through its 6 O, Ni shares faces with 6 Ba and 2 Ni, and corners with 6 Ba.", "Learned potentials relaxed some other structures of this formula and put them higher, and DFT didn't calculate them. The nearest is in space group R-3m, and is estimated to lie about 75 meV per atom higher.", "The relaxed crystal is itself among the listed phases, one from the Materials Project, and the Materials Project or the COD lists a sample in its space group.", "No moments survive from a start with parallel spins.", "The band gap is indirect, from Γ to a point near k = (0.5, 0, 0.36). The least direct gap lies at Γ. Here k is in the reciprocal axes of the conventional cell."]}, "run_times": {"relaxation_and_ground_state": ["r²SCAN single point, 2 runs (10 atoms): 12 s (80 k-points, spin-polarised) and 13 s (392 k-points) on 4 vCPUs (AMD EPYC).", "r²SCAN relaxation (10 atoms, 80 k-points, 6 steps): 10 s on 4 vCPUs (AMD EPYC).", "r²SCAN single point with band energies, 2 runs (10 atoms, 80 k-points): 9 s (bands at 12 k-points) and 16 s (bands at 69 k-points) on 4 vCPUs (AMD EPYC).", "Together these used 4.0 vCPU-minutes."]}}